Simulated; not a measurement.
{"formula": "VMoTe4", "space_group": "P-6m2", "property": "Bader charges", "method": {"name": "r²SCAN+rVV10, with Bader's analysis of the density", "program": "our DFT code", "known_error": "In our tests on over 100 crystals, our DFT code's and VASP's mean charges of an element differed by 0.01 e in the median, and by about 0.3 e at most, in perchlorates, where our DFT code's match a calculation with all the electrons."}, "notes": ["Sites are numbered by element in the order of the structure's list, and are given only where an element's atoms differ by 0.05 e or more.", "A Bader charge is not an oxidation state: in a salt it's usually smaller, and in an alloy it also counts how the atoms share the space.", "Our own script averages the atoms' charges, and gives any maximum of the density on a bond between two like atoms of a non-metal or metalloid to those atoms.", "The values leave out spin–orbit coupling.", "The remaining notes are on the crystal's structure and ground state.", "r²SCAN+rVV10 can choose the wrong magnetic order, or give one to a crystal that really has none."], "caution": "The crystal's structure or ground state is in some doubt; see the notes after the results.", "structure": {"cell": {"a": 3.571, "c": 14.067}, "sites": [["V", "1a", 0, 0, 0], ["Mo", "1d", "1/3", "2/3", 0.5], ["Te", "2g", 0, 0, 0.3732], ["Te", "2h", "1/3", "2/3", 0.1239]], "relaxed_in": "r²SCAN+rVV10", "starting_structure": "a calculated one from the Open Quantum Materials Database"}, "values": {"mean_charges_e": {"V": 1.12, "Mo": 0.68, "Te": -0.45}, "charges_of_unlike_sites_e": {"Te1": -0.34, "Te2": -0.56}, "mean_basin_volumes_Å3": {"V": 11.5, "Mo": 16.3, "Te": 31.9}}, "ground_state": {"method": "r²SCAN+rVV10", "program": "our DFT code", "energy_above_hull_meV_per_atom": 70, "magnetic_order": "ferromagnetic", "kind_of_order_is_decided_in_this_method": false}, "notes_on_the_results": {"notes": ["The remaining notes are on the crystal's structure and ground state.", "The magnetic order is undecided, since the lowest states are too close to rank with confidence.", "Calculated moments can open a gap as narrow as this crystal's in one that is really a metal, as r²SCAN's do in TaSe₂, though a real gap may also be wider."]}, "run_times": {"this_property": ["Our DFT code, r²SCAN+rVV10 single point with Bader charges (6 atoms, 484 k-points, spin-polarised): 71 s on 4 vCPUs (AMD EPYC)."]}}